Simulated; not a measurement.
{"formula": "Ce3Al", "space_group": "P6_3/mmc", "property": "relaxed structure and ground state", "method": {"name": "vdW-DF-cx", "program": "VASP 6.6.1", "in_general": "The crystal is relaxed with density functional theory in VASP, a plane-wave PAW code, using vdW-DF-cx, a nonlocal van der Waals functional, with spin. DFT starts from a learned potential's guess (PET-MAD or PET-OMat) where that lies near the starting structure, and from the starting structure too where the guess goes far. A few collinear magnetic orders are tried wherever a moment survives, and the relaxation keeps the starting symmetry unless such an order lowers it. All this is at 0 K, for perfectly ordered crystals, without zero-point energy, spin–orbit coupling or a Hubbard U. VASP gives the energies, forces and stresses, and our own optimiser moves the atoms and the cell, with the stress corrected for the finite cutoff.", "caveats": ["A partly filled f shell can have several states, which VASP didn't search, so this one may not be the lowest. We haven't tested this functional against measurements on such crystals."]}, "notes": ["Ce's 4f electrons are in the valence. Functionals often place such levels poorly, and we haven't tested vdW-DF-cx on them.", "A partly filled f shell can have several states, which VASP didn't search, so this one may not be the lowest. We haven't tested this functional against measurements on such crystals."], "caution": "Some of these results are doubtful; see the notes after them.", "structure": {"cell": {"a": 6.621, "c": 5.135}, "sites": [["Ce", "6h", 0.8192, 0.6384, 0.25], ["Al", "2c", "1/3", "2/3", 0.25]], "relaxed_in": "vdW-DF-cx", "starting_structure": "a measured one from the Crystallography Open Database", "before_relaxation": {"space_group": "P6_3/mmc", "cell": {"a": 7.043, "c": 5.451}, "sites": [["Ce", "6h", 0.8238, 0.6476, 0.25], ["Al", "2c", "1/3", "2/3", 0.25]]}}, "values": {"volume_Å3_per_atom": 24.36, "density_g_per_cm3": 7.62, "formation_energy_eV_per_atom": -0.117, "band_gap_eV": 0.0, "magnetic_order": "ferromagnetic", "net_spin_moment_μB_per_formula_unit": 1.13, "largest_atomic_spin_moment_μB": 0.32}, "measured": ["Measured at an unlisted temperature: a = 7.043 Å and c = 5.451 Å (Havinga, Journal of the Less-Common Metals 41, 241, 1975; COD 1540060). The relaxed volume is 16.8% smaller. In the measured cell, the relaxed fractional coordinates put every atom within 0.06 Å of its measured place."], "notes_on_the_results": {"notes": ["Relaxed Ce₃Al: space group P6_3/mmc, 8 atoms in the primitive cell, 24.36 Å³ per atom, 7.62 g/cm³", "Neighbours: Ce has 8 Ce (2 at 3.03, 4 at 3.30 and 2 at 3.59 Å) and 4 Al (2 at 3.11 and 2 at 3.31 Å) [anticuboctahedron]. Al has 12 Ce (6 at 3.11 and 6 at 3.31 Å) [anticuboctahedron].", "DFT ends in this structure both from the starting structure and from a learned potential's guess.", "Formation energy: −0.117 eV per atom, from fcc Ce (space group Fm-3m) and fcc Al (space group Fm-3m).", "Magnetism: undecided, since the lowest states are too close to rank with confidence. One has no moments, and the results here are for another, which is ferromagnetic, with a net moment of 1.13 μB per formula unit (μ₀M = 0.135 T). The moments within atomic spheres, whose radii are about 0.4 of each atom's shortest bond and so grow with it, are Ce 0.32 μB. DFT often gives a metal weak moments that the real one lacks, so these may not be real.", "This is the lowest state found from 12 collinear starts. On the structure relaxed from parallel spins, rougher runs with fewer k-points give the states these energies in meV per Ce: parallel, 0; no moments, +0.9. With the full k-points, and relaxed only where that promised a gain, the best other state lies 0.9 meV per Ce higher.", "Band gap (vdW-DF-cx): none, so it is a metal. The density of states at the Fermi level, averaged over about 0.1 eV, is 3.06 per eV per atom. Its spin polarisation is 23%, in favour of the majority spin."]}, "run_times": {"this_calculation": ["VASP, vdW-DF-cx single point, 14 runs (8 atoms): from 48 s (150 k-points, light settings) to 5.1 min (150 k-points, spin-polarised, light settings) on 16 vCPUs, summing to 34 min.", "VASP, vdW-DF-cx single point, 3 runs (16 atoms, spin-polarised, light settings): from 5.2 min to 9.9 min (both of those: 108 k-points) on 32 vCPUs, summing to 21 min.", "The learned potential PET-OMat, finite-difference Hessian to precondition DFT's relaxation, 4 runs (8 atoms): 9 to 11 s each on 4 vCPUs (AMD EPYC), summing to 40 s.", "VASP, vdW-DF-cx relaxation, 4 runs (8 atoms): from 2.5 min (80 k-points, 4 steps) to 13 min (150 k-points, spin-polarised, 6 steps) on 16 vCPUs (AMD EPYC), summing to 33 min.", "VASP, vdW-DF-cx single point with band energies (8 atoms, 288 k-points, bands at 68 k-points, spin-polarised): 3.5 min on 16 vCPUs (AMD EPYC).", "Together these used 30 vCPU-hours."]}}